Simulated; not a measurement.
{"formula": "Y2Zr3Zn2", "space_group": "R3m", "property": "electric field gradients and quadrupole couplings", "method": {"name": "r²SCAN", "program": "dft", "known_error": "In our tests on 74 crystals, 83 quadrupole couplings of various elements lay typically 10% from the measured ones, and within 25% four times in five, though small ones can be far off."}, "notes": ["The gradients are for atoms at rest. Vzz is the tensor's principal value of largest size. A coupling is the size of eQVzz/h, for the isotope's tabulated quadrupole moment Q (Stone, IAEA, INDC(NDS)-0833, 2021). A site's number counts its element's sites in the structure's order."], "structure": {"cell": {"a": 4.982, "c": 22.344}, "sites": [["Y", "3a", 0, 0, 0], ["Y", "3a", 0, 0, 0.4324], ["Zr", "3a", 0, 0, 0.1753], ["Zr", "3a", 0, 0, 0.5791], ["Zr", "3a", 0, 0, 0.8448], ["Zn", "3a", 0, 0, 0.2993], ["Zn", "3a", 0, 0, 0.7108]], "relaxed_in": "r²SCAN", "starting_structure": "a calculated one from the Open Quantum Materials Database"}, "values": {"sites": {"Y1": {"Vzz_1e21_V_per_m2": 2.29, "asymmetry": 0.0}, "Y2": {"Vzz_1e21_V_per_m2": -3.89, "asymmetry": 0.0}, "Zr1": {"Vzz_1e21_V_per_m2": -7.13, "asymmetry": 0.0, "isotope": "91Zr", "quadrupole_coupling_size_MHz": 30.3, "highest_NQR_line_MHz": 9.1}, "Zr2": {"Vzz_1e21_V_per_m2": -2.31, "asymmetry": 0.0, "isotope": "91Zr", "quadrupole_coupling_size_MHz": 9.82, "highest_NQR_line_MHz": 2.95}, "Zr3": {"Vzz_1e21_V_per_m2": -8.04, "asymmetry": 0.0, "isotope": "91Zr", "quadrupole_coupling_size_MHz": 34.2, "highest_NQR_line_MHz": 10.3}, "Zn1": {"Vzz_1e21_V_per_m2": -0.97, "asymmetry": 0.0, "Vzz_axis": "along c (along its bonds to Y and Zr)", "isotope": "67Zn", "quadrupole_coupling_size_MHz": 2.87, "highest_NQR_line_MHz": 0.861}, "Zn2": {"Vzz_1e21_V_per_m2": -3.45, "asymmetry": 0.0, "Vzz_axis": "along c (towards a neighbouring Zr)", "isotope": "67Zn", "quadrupole_coupling_size_MHz": 10.2, "highest_NQR_line_MHz": 3.06}}}, "ground_state": {"method": "r²SCAN", "program": "dft", "energy_above_hull_meV_per_atom": 50, "magnetic_order": "none"}, "notes_on_the_results": {"notes": ["At Y1, Y2, Zr1, Zr2 and Zr3, a coarser mesh of k-points may change the gradient by up to a quarter, or by 0.04 × 10²¹ V/m² where it is small."]}, "run_times": {"this_property": ["r²SCAN single point with electric field gradients (7 atoms, 2,704 k-points): 23 s on 16 vCPUs (AMD EPYC).", "r²SCAN single point with electric field gradients (7 atoms, 1,323 k-points): 41 s on 4 vCPUs (AMD EPYC).", "Together these used 8.9 vCPU-minutes."]}}